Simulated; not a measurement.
{"formula": "BiVO4", "space_group": "I4_1/a", "property": "point defect", "of": {"defect": "interstitial V"}, "method": {"name": "DD-RSH-CAM supercell at one k-point, with the atoms held where r²SCAN left them after a search in PBEsol, and corrected for its size", "program": "Our DFT code for the hybrid's energies, with VASP 6.6.1 for the search and the defect's orbitals, our DFT code for the band gap and the permittivities, and pydefect 0.10.1 for the correction", "known_error": "This sort of defect wasn't checked systematically, but donors' levels deeper than 0.1 eV were 0.4 eV from measured ones on average, and anion vacancies' 0.2 eV. Those checks against measurement, and any on this hybrid's levels in the notes, took its energies from VASP, and weren't repeated with our DFT code's, which are used here."}, "notes": ["Charges from +5 to −1 were calculated, in a supercell of 60 atoms whose images lie 10.0 Å apart. There, at one mean-value k-point, away from Γ, VASP relaxed 25 defect structures with PBEsol, and then, with r²SCAN, the best at each charge that the defect held. A relaxation stops, often at its first step in the second functional, once it is predicted to gain under 4 meV more in the first or 8 meV in the second, and that gain is counted. One that runs out of steps may have up to 50 meV left. The size correction (after Kumagai and Oba) uses a static permittivity of 67 to 90 by axis.", "Only its likeliest places were calculated, so a lower one may have been missed. Only the nearest neighbours are listed, so longer bonds may be left out.", "The remaining notes are on the crystal's structure and ground state.", "With spin–orbit coupling a gap in r²SCAN is usually too narrow, so it needn't be nearer the real one than the gap without."], "caution": "Some of these results are doubtful; see the notes after them.", "structure": {"origin_choice": 2, "cell": {"a": 5.121, "c": 11.621}, "sites": [["Bi", "4a", 0, 0.25, 0.125], ["V", "4b", 0, 0.25, 0.625], ["O", "16f", 0.1391, 0.0011, 0.7037]], "relaxed_in": "r²SCAN", "starting_structure": "a calculated one from the Materials Project"}, "values": {"host_band_gap_eV": 3.9, "stable_charges": [5, 4, 3, 2, 0], "transition_levels": [{"charges": "+5/+4", "above_valence_band_eV": 0.97, "below_conduction_band_eV": 2.93}, {"charges": "+4/+3", "above_valence_band_eV": 1.78, "below_conduction_band_eV": 2.12}, {"charges": "+3/+2", "above_valence_band_eV": 1.83, "below_conduction_band_eV": 2.08}, {"charges": "+2/0", "above_valence_band_eV": 2.06, "below_conduction_band_eV": 1.85}]}, "ground_state": {"method": "r²SCAN", "program": "our DFT code", "energy_above_hull_meV_per_atom": 0, "magnetic_order": "none"}, "notes_on_the_results": {"notes": ["VASP then ran DD-RSH-CAM on six of the defect's structures and on the perfect cell, with the atoms held. Those are the states that were stable in r²SCAN or might become so, and the hybrid hasn't tested any other charge. The valence-band top is the perfect cell's highest level, moved by r²SCAN's step from its k-point to the true top, and the gap of 3.9 eV is DD-RSH-CAM's by our DFT code. These values leave out spin–orbit coupling, which narrows the ground state's gap by 0.14 eV. DD-RSH-CAM's share of exact exchange falls from 100% at short range to 16% at long range, which is the inverse of the crystal's electronic permittivity, and is half way between at 0.4 Å. Where a band edge is made of d levels whose shell isn't full, DD-RSH-CAM's gap can be far too wide: by 1 to 3 eV in the monoxides from MnO to NiO (Liu et al., 2020, J. Phys.: Condens. Matter 32, 015502). In our tests it is 0.7 eV too wide in TiO₂, whose shell is empty, and in LiCoO₂, whose cobalt has no moment, it is 6.5 eV where HSE06 gives 4.2. Our DFT code then ran each of VASP's DD-RSH-CAM supercells again, with its own PAW files, starting from VASP's spins, and sought no other spin. The hybrid's energies and forces, the potentials for its size corrections and the perfect cell's levels are all our DFT code's. VASP's runs give only the shapes and heights of the defect's orbitals, which decide whether a state counts, and the atoms' shares of the spin.", "As the Fermi level rises through the gap, the defect's charge goes from +5 to +4, then +3, then +2, then 0. (+5/+4) lies 0.97 eV above the valence-band top and 2.93 eV below the conduction-band bottom. (+4/+3) lies 1.78 eV above the valence-band top and 2.12 eV below the conduction-band bottom. (+3/+2) lies 1.83 eV above the valence-band top and 2.08 eV below the conduction-band bottom. (+2/0) lies 2.06 eV above the valence-band top and 1.85 eV below the conduction-band bottom. It takes more than one electron at once (negative U), and there the charge +1 lies 0.24 eV higher. No negative state was found to be stable in the gap.", "Counting from the valence-band top, the study from r²SCAN's energies, in HSE06's gap of 3.3 eV, has (+5/+4) at 1.52 eV; (+4/+3) at 1.71 eV; (+3/+2) at 1.97 eV; (+2/+1) at 2.45 eV; (+1/0) at 2.62 eV. That puts (+5/+4) 1.77 eV, (+4/+3) 1.58 eV, (+3/+2) 1.32 eV, (+2/+1) 0.83 eV and (+1/0) 0.67 eV below HSE06's conduction-band bottom. That study's figures are by VASP.", "At a charge of +3, with two unpaired electrons and 91% of the atoms' spin on one V, it has 6 O at 1.92 to 2.04 Å. At a charge of +2, with three unpaired electrons and 95% of the atoms' spin on two V, it has 6 O at 1.95 to 2.06 Å. At a charge of +4, with one unpaired electron and 91% of the atoms' spin on one V, it has 6 O at 1.84 to 2.10 Å. At a charge of +5, it has 6 O at 1.78 to 2.05 Å. At a charge of 0, with three unpaired electrons and 96% of the atoms' spin on four V, it has 6 O at 1.97 to 2.09 Å.", "At a charge of +1, DD-RSH-CAM leaves a force of 3.1 eV/Å, net of any in the perfect cell, on an atom of a localised state that misses being stable by 0.24 eV, so that state might gain up to some tenths of an eV by relaxing.", "Where V has a partly filled d or f shell, its levels are less sure, since its structures and spins are r²SCAN's, and a hybrid too can misplace such a shell. At a charge of +5 the correction for the cell's size is 0.6 eV. It takes the charge as a point, and hasn't been tested here at so high a charge, so what rests on that state is less sure than usual.", "The charge +3 is stable by only 0.03 eV, which is within this method's error, so it may not be stable at all.", "The remaining notes are on the crystal's structure and ground state.", "The crystal's relaxation began in space group C2/c with 12 atoms in the primitive cell, and ended within 0.03 Å of the higher symmetry of space group I4_1/a.", "Without spin–orbit coupling, a wide gap in r²SCAN of an oxide of Bi is typically within about 10% of the measured edge of absorption."]}, "run_times": {"this_property": ["Our DFT code, r²SCAN DFPT permittivity and Born charges with their ground state (12 atoms, 96 k-points, further k-points of its own for the field's response): 16 s on 16 vCPUs (AMD EPYC).", "Our DFT code, RPA@r²SCAN dielectric matrix at one q-point with its ground state (12 atoms, 6 k-points, 636 empty bands, 150 eV screening cutoff): 9 s on 16 vCPUs (AMD EPYC).", "Our DFT code, DD-RSH-CAM single point (12 atoms, 75 k-points): 45 s on 16 vCPUs (AMD EPYC).", "Our DFT code, DD-RSH-CAM's screened stand-in single point with band energies (12 atoms, 75 k-points, bands at 7 k-points): 94 s on 16 vCPUs (AMD EPYC).", "Our DFT code, r²SCAN single point, 2 runs (12 atoms): 6 s (75 k-points) and 16 s (256 k-points) on 4 vCPUs (AMD EPYC).", "Our DFT code, r²SCAN single point with band energies (12 atoms, 75 k-points, bands at 125 k-points): 9 s on 16 vCPUs (AMD EPYC).", "Our DFT code, r²SCAN single point with band energies (12 atoms, 128 k-points, bands at 4 k-points): 12 s on 4 vCPUs (AMD EPYC).", "Our DFT code, HSE06 single point with band energies (12 atoms, 75 k-points, bands at 7 k-points): 92 s on 16 vCPUs (AMD EPYC).", "Our DFT code, r²SCAN DFPT Γ-point phonons, permittivity and Born charges with their ground state (12 atoms, 96 k-points, further k-points of its own for the field's response): 28 s on 16 vCPUs (AMD EPYC).", "Our DFT code, r²SCAN DFPT Γ-point phonons with their ground state (12 atoms, 384 k-points): 54 s on 16 vCPUs (AMD EPYC).", "pydefect, finite-size charge corrections, 39 runs: 2 to 5 s each on 4 vCPUs, summing to 98 s.", "Our DFT code, DD-RSH-CAM single point of a supercell, 7 runs (1 k-point): from 2.8 min (61 atoms) to 9.4 min (61 atoms, spin-polarised) on 4 vCPUs, summing to 48 min.", "Its runs, timed or not, include those on the perfect crystal, and the semilocal search for the defect's structures."]}}